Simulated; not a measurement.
{"material": "amorphous SiO₂/largely crystalline HfO₂ with an oxide layer of 50% Ca and 50% Ta", "family": "dipole layers between amorphous silica and largely crystalline hafnia", "design": {"dopant": "Ta", "codopant": "Ca", "share": 50}, "added_cations_1e14_per_cm2": {"Ca": 3.63, "Ta": 3.63}, "method": "Learned potentials made this structure. NEP89 quenched the two films, and PET-MAD relaxed them, and then, with every mass set to 25 u, melted the middle of the stack at 5000 K, held it at 3200 K for 4.5 ps, cooled it to 1400 K in 9 ps and then to 100 K, and relaxed it. r²SCAN at 500 eV (PAW, Γ point, dipole correction) then relaxed it for up to 12 steps, towards 0.12 eV/Å. Atoms tagged 0 stayed where the potentials put them, and those tagged 2 moved as one body. The undoped stacks' and crystalline oxides' values were calculated beforehand in the DFT code, with the same PAW files. A threshold shift is the vacuum step of a blank, which is the same stack with a layer of HfO₂, less this stack's.", "check_against_measurements": "This method missed its check: for six elements, differences between mean shifts were 0.32 V off, where 0.25 was allowed and predicting no change gives 0.44. That supports a large change's direction, and not its size. The other quantities are unchecked. No measured shift was compared for Ca.", "limits": "There is no silicon channel, gate metal or fixed charge, and the layer was put at the interface by hand. The potentials have no explicit long-range electrostatics. PET-MAD's energies favour large dipoles more than r²SCAN's do, so it probably exaggerates differences between layers. The slab's free faces can set its gap. The melt's height is fixed by an assumed volume for each oxide, which the added thickness mostly repeats.", "note": "This is one small glass. Its step scatters from glass to glass by 0.6 to 1.2 V, depending on the layer, so only the mean of many is a prediction. A state's shares are as the DFT code divides it among the atoms, and another division would give other shares.", "zero_of_the_shifts": "The blank only adds HfO₂ to HfO₂, which should shift nothing, yet its vacuum step lies 0.26 ± 0.05 V from that of the stack with no layer, for an unknown cause. So the zero of these shifts is unsure by about that much, and those from the blank were mostly more negative than the measured ones.", "threshold_shift_of_all_cells_V": {"mean": -0.554, "standard_error": 0.076, "cells": 128, "mean_from_the_stack_with_no_layer": -0.289}, "r2SCAN": {"vacuum_step_hafnia_less_silica_eV": 0.016, "slab_gap_eV": 3.828, "highest_filled_state_shares": {"Si": 0.0, "O": 0.95, "Hf": 0.05, "Ta": 0.0, "Ca": 0.0}, "lowest_empty_state_shares": {"Si": 0.0, "O": 0.34, "Hf": 0.05, "Ta": 0.6, "Ca": 0.01}, "threshold_shift_V": -0.412, "largest_force_left_eV_per_angstrom": 0.088, "dopants": {"Ca": {"effective_coordination_number": 5.15, "oxygen_bond_angstrom": 2.373, "share_of_its_oxygens_on_Si": 0.43, "share_of_its_oxygens_on_Hf": 0.71}, "Ta": {"effective_coordination_number": 5.01, "oxygen_bond_angstrom": 1.945, "share_of_its_oxygens_on_Si": 0.18, "share_of_its_oxygens_on_Hf": 0.71}}, "Si_O_Si_bridges": 42, "oxygens_on_one_Si": 12, "O_O_bonds": 0}, "structure_from_the_learned_potentials": {"cell_angstrom": [10.5, 10.5, 30.0], "elements": "Si O O Si Si Si Si O O Si Si O Si O O O O O O Si O O Si O O O O Si O Si O Si O O O O O O Si O O O Si O Si O Si Si O Si O Si Si O O Si O O O O O O O Si O Si O O O O O O O O O O Hf O O O O O O Hf Hf O Hf Hf Hf Hf O Hf O O Hf Hf Hf O O O O O O Hf Hf O O O O O O O Hf O O Hf O O O O O Hf O Hf O O O O O O O Hf O Hf O Hf Hf O O O Hf O Hf Hf Ta Ca O O Ca Ta O O Ta Ca O O Ca O Ta O O O O O O O", "tags": "1110011111001010100011011001101010001010101110000111001010011011011101011112112112111111121112112111212211211121221112212111221212211211211122111111111111111111111111", "positions_angstrom": [[9.701, 8.749, 13.367], [2.986, 5.597, 9.791], [4.364, 9.882, 12.467], [3.596, 3.694, 6.534], [5.059, 10.08, 8.353], [7.498, 7.067, 14.641], [1.735, 7.05, 13.432], [7.7, 0.565, 10.996], [8.824, 0.031, 16.839], [3.184, 9.792, 13.594], [6.963, 6.134, 8.121], [6.933, 4.547, 8.411], [8.94, 10.153, 10.745], [4.485, 0.013, 5.143], [8.747, 3.893, 10.182], [4.47, 0.942, 7.657], [6.053, 4.591, 19.394], [0.477, 1.61, 7.8], [4.698, 9.013, 7.206], [1.615, 8.083, 6.992], [3.757, 7.75, 11.042], [10.12, 5.946, 9.301], [4.222, 6.594, 6.486], [10.451, 4.916, 11.788], [10.156, 9.639, 14.649], [10.227, 4.294, 7.143], [6.672, 10.283, 8.52], [4.802, 8.957, 11.216], [3.977, 5.3, 14.499], [5.058, 1.201, 6.14], [0.336, 7.701, 12.907], [3.952, 9.093, 5.742], [10.045, 0.092, 9.647], [4.401, 7.62, 5.206], [2.312, 8.982, 5.783], [0.42, 6.954, 6.92], [9.661, 4.208, 14.232], [8.428, 6.353, 7.418], [3.008, 4.039, 9.36], [5.656, 6.439, 7.229], [9.729, 9.986, 12.252], [4.059, 3.789, 8.081], [5.03, 3.742, 11.436], [3.682, 3.239, 10.634], [7.462, 3.373, 9.37], [4.502, 2.638, 5.689], [7.608, 0.792, 7.621], [0.862, 3.185, 7.617], [8.03, 2.126, 8.492], [7.457, 7.569, 10.709], [1.892, 0.145, 13.184], [9.415, 5.303, 10.611], [9.959, 5.845, 7.659], [2.048, 3.235, 6.517], [8.636, 8.6, 10.4], [10.395, 0.1, 8.054], [6.724, 7.104, 9.359], [1.39, 3.783, 9.044], [3.802, 5.15, 5.885], [4.575, 9.795, 9.848], [6.312, 3.156, 10.552], [8.996, 0.065, 7.192], [2.364, 6.049, 12.335], [3.504, 6.19, 11.194], [0.916, 9.347, 7.793], [10.396, 3.712, 12.861], [8.231, 6.236, 11.257], [6.26, 8.302, 11.529], [6.688, 1.162, 6.305], [2.836, 8.195, 13.807], [2.917, 7.122, 7.401], [5.367, 3.254, 12.953], [4.249, 2.75, 20.465], [1.444, 3.624, 20.393], [3.83, 10.47, 20.708], [6.806, 0.218, 24.857], [8.597, 4.712, 15.791], [2.24, 0.833, 17.085], [8.735, 5.995, 23.217], [9.695, 7.818, 17.765], [2.332, 3.642, 17.866], [10.0, 3.954, 22.476], [8.435, 1.109, 14.309], [0.158, 1.068, 13.514], [0.625, 6.97, 16.581], [9.26, 10.083, 20.354], [4.288, 3.782, 18.516], [5.552, 6.454, 20.177], [0.25, 2.335, 21.479], [5.333, 5.795, 23.726], [0.17, 4.869, 16.726], [5.717, 2.159, 21.809], [0.226, 0.362, 18.358], [3.646, 9.386, 23.685], [8.91, 6.694, 19.174], [10.372, 5.851, 21.88], [7.672, 7.573, 22.511], [3.678, 5.304, 19.93], [7.074, 3.21, 15.382], [6.085, 0.434, 16.01], [6.718, 4.796, 24.701], [9.617, 2.388, 12.315], [0.438, 7.496, 22.981], [5.566, 9.837, 23.666], [5.358, 9.517, 19.78], [6.287, 8.284, 21.055], [7.479, 2.661, 22.767], [6.336, 5.97, 21.978], [9.778, 2.643, 19.565], [3.58, 7.484, 21.327], [2.057, 2.458, 22.602], [1.571, 8.754, 19.711], [2.81, 0.53, 22.429], [6.131, 7.865, 23.837], [1.25, 2.973, 13.352], [2.538, 7.033, 19.532], [8.495, 5.043, 17.859], [6.451, 0.25, 22.049], [4.691, 4.082, 22.703], [8.782, 5.041, 20.428], [3.579, 6.526, 24.229], [3.011, 4.02, 21.662], [9.243, 7.534, 21.046], [2.206, 10.493, 19.118], [8.614, 9.252, 23.128], [9.958, 0.786, 22.572], [5.007, 4.734, 16.793], [8.97, 2.382, 24.806], [2.341, 6.645, 17.537], [1.906, 5.621, 22.194], [4.526, 1.272, 23.253], [7.829, 3.702, 19.27], [7.187, 1.998, 20.134], [8.248, 0.91, 23.687], [1.354, 8.886, 16.428], [10.222, 9.311, 21.91], [8.372, 4.037, 23.902], [6.904, 10.151, 18.729], [1.468, 0.864, 20.724], [4.48, 7.773, 18.972], [2.529, 7.653, 22.984], [1.524, 9.585, 22.733], [8.598, 0.742, 19.017], [0.593, 4.106, 18.661], [4.128, 0.832, 16.585], [4.196, 6.985, 16.063], [4.101, 10.093, 18.096], [3.766, 10.234, 15.032], [7.383, 2.031, 12.475], [0.375, 10.475, 16.508], [8.844, 6.739, 15.594], [0.602, 5.983, 19.579], [7.64, 1.399, 15.941], [1.857, 3.832, 15.372], [4.883, 5.368, 11.52], [0.4, 1.558, 15.461], [7.493, 8.653, 17.136], [4.918, 2.076, 17.8], [5.165, 4.02, 14.949], [8.238, 8.031, 13.508], [7.04, 7.145, 18.883], [1.39, 6.288, 14.811], [7.019, 5.504, 14.485], [4.014, 2.576, 15.378], [6.327, 7.818, 15.438], [8.172, 2.414, 17.552]]}, "structure_after_r2SCAN": {"cell_angstrom": [10.5, 10.5, 30.0], "elements": "Si O O Si Si Si Si O O Si Si O Si O O O O O O Si O O Si O O O O Si O Si O Si O O O O O O Si O O O Si O Si O Si Si O Si O Si Si O O Si O O O O O O O Si O Si O O O O O O O O O O Hf O O O O O O Hf Hf O Hf Hf Hf Hf O Hf O O Hf Hf Hf O O O O O O Hf Hf O O O O O O O Hf O O Hf O O O O O Hf O Hf O O O O O O O Hf O Hf O Hf Hf O O O Hf O Hf Hf Ta Ca O O Ca Ta O O Ta Ca O O Ca O Ta O O O O O O O", "tags": "1110011111001010100011011001101010001010101110000111001010011011011101011112112112111111121112112111212211211121221112212111221212211211211122111111111111111111111111", "positions_angstrom": [[9.963, 8.723, 13.381], [3.036, 5.575, 9.809], [4.545, 9.879, 12.445], [3.596, 3.694, 6.534], [5.059, 10.08, 8.353], [7.788, 6.996, 14.656], [1.988, 7.026, 13.465], [7.831, 0.512, 11.076], [9.188, -0.039, 16.84], [3.417, 9.768, 13.608], [6.963, 6.134, 8.121], [6.933, 4.547, 8.411], [9.069, 10.11, 10.791], [4.485, 0.013, 5.143], [8.783, 3.884, 10.179], [4.47, 0.942, 7.657], [6.444, 4.472, 19.398], [0.477, 1.61, 7.8], [4.698, 9.013, 7.206], [1.615, 8.083, 6.992], [3.915, 7.705, 11.041], [10.152, 5.945, 9.29], [4.222, 6.594, 6.486], [10.575, 4.898, 11.743], [10.43, 9.628, 14.642], [10.227, 4.294, 7.143], [6.672, 10.283, 8.52], [4.932, 8.936, 11.203], [4.286, 5.256, 14.54], [5.058, 1.201, 6.14], [0.602, 7.68, 12.924], [3.952, 9.093, 5.742], [10.105, 0.098, 9.65], [4.401, 7.62, 5.206], [2.312, 8.982, 5.783], [0.42, 6.954, 6.92], [9.96, 4.194, 14.236], [8.428, 6.353, 7.418], [3.026, 4.017, 9.381], [5.656, 6.439, 7.229], [9.941, 9.939, 12.242], [4.059, 3.789, 8.081], [5.116, 3.68, 11.437], [3.73, 3.216, 10.649], [7.488, 3.377, 9.363], [4.502, 2.638, 5.689], [7.608, 0.792, 7.621], [0.862, 3.185, 7.617], [8.03, 2.126, 8.492], [7.567, 7.551, 10.703], [2.115, 0.109, 13.21], [9.49, 5.277, 10.608], [9.959, 5.845, 7.659], [2.048, 3.235, 6.517], [8.761, 8.568, 10.397], [10.395, 0.1, 8.054], [6.79, 7.107, 9.366], [1.39, 3.783, 9.044], [3.802, 5.15, 5.885], [4.611, 9.772, 9.849], [6.365, 3.082, 10.527], [8.996, 0.065, 7.192], [2.571, 5.988, 12.38], [3.648, 6.147, 11.186], [0.916, 9.347, 7.793], [10.62, 3.7, 12.828], [8.315, 6.212, 11.266], [6.398, 8.304, 11.532], [6.688, 1.162, 6.305], [3.101, 8.163, 13.809], [2.917, 7.122, 7.401], [5.537, 3.221, 12.943], [4.632, 2.635, 20.475], [1.82, 3.522, 20.413], [4.217, 10.35, 20.716], [7.201, 0.091, 24.878], [8.92, 4.651, 15.829], [2.597, 0.744, 17.096], [9.13, 5.867, 23.238], [10.072, 7.72, 17.802], [2.715, 3.563, 17.879], [10.395, 3.827, 22.497], [8.758, 1.099, 14.328], [0.392, 1.058, 13.515], [1.015, 6.875, 16.651], [9.66, 9.973, 20.375], [4.669, 3.679, 18.538], [5.952, 6.331, 20.199], [0.641, 2.208, 21.506], [5.728, 5.667, 23.748], [0.535, 4.78, 16.732], [6.112, 2.036, 21.827], [0.598, 0.256, 18.36], [4.041, 9.258, 23.706], [9.307, 6.585, 19.209], [10.762, 5.718, 21.918], [8.067, 7.445, 22.532], [4.069, 5.192, 19.955], [7.386, 3.143, 15.406], [6.422, 0.341, 16.004], [7.113, 4.668, 24.722], [9.818, 2.379, 12.31], [0.833, 7.368, 23.002], [5.961, 9.71, 23.688], [5.747, 9.395, 19.798], [6.691, 8.161, 21.061], [7.874, 2.534, 22.788], [6.737, 5.837, 21.983], [10.16, 2.506, 19.599], [3.976, 7.361, 21.35], [2.452, 2.33, 22.623], [1.979, 8.639, 19.708], [3.205, 0.402, 22.45], [6.526, 7.738, 23.858], [1.488, 2.963, 13.28], [2.938, 6.913, 19.558], [8.9, 4.931, 17.898], [6.846, 0.123, 22.07], [5.086, 3.954, 22.724], [9.199, 4.919, 20.456], [3.974, 6.399, 24.25], [3.404, 3.892, 21.689], [9.643, 7.411, 21.072], [2.582, 10.388, 19.133], [9.009, 9.124, 23.149], [10.353, 0.659, 22.593], [5.373, 4.668, 16.816], [9.365, 2.254, 24.827], [2.757, 6.598, 17.543], [2.301, 5.493, 22.215], [4.921, 1.145, 23.274], [8.222, 3.59, 19.306], [7.57, 1.882, 20.154], [8.643, 0.783, 23.708], [1.667, 8.804, 16.375], [10.619, 9.189, 21.939], [8.767, 3.91, 23.923], [7.297, 10.016, 18.742], [1.848, 0.734, 20.743], [4.872, 7.662, 19.003], [2.924, 7.526, 23.006], [1.919, 9.457, 22.754], [8.988, 0.614, 19.036], [0.972, 3.974, 18.678], [4.486, 0.746, 16.597], [4.535, 6.962, 16.052], [4.482, 9.997, 18.093], [4.06, 10.202, 15.019], [7.574, 2.03, 12.514], [0.737, 10.416, 16.494], [9.104, 6.672, 15.643], [1.007, 5.866, 19.547], [7.968, 1.328, 15.974], [2.161, 3.741, 15.337], [5.026, 5.311, 11.454], [0.763, 1.52, 15.455], [7.896, 8.524, 17.145], [5.294, 1.989, 17.798], [5.473, 3.973, 14.988], [8.52, 7.971, 13.53], [7.441, 7.009, 18.902], [1.675, 6.254, 14.839], [7.308, 5.432, 14.496], [4.338, 2.512, 15.407], [6.637, 7.762, 15.462], [8.529, 2.326, 17.575]]}, "run_times": ["melt and quench of 2 cells with the learned potential PET-MAD, 64 runs (166 atoms): 2,098 to 5,606 s each on 4 vCPUs (AMD EPYC, Intel Xeon).", "r²SCAN relaxation, 128 runs (166 atoms): 123 to 838 s each on 16 vCPUs (AMD EPYC, Intel Xeon).", "HSE06 single point, 4 runs (166 atoms): 647 to 908 s each on 16 vCPUs (AMD EPYC, Intel Xeon)."]}